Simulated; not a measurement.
{"formula": "Sr3Ir2O9", "space_group": "R-3c", "property": "band gap", "method": {"name": "HSE06, without phonons or spin–orbit coupling", "program": "dft", "known_error": "In our one test on a magnet of a 4d or 5d metal HSE06's gap was about 2 eV wider than the measured one, and in 44 magnetic insulators of 3d metals it missed by 0.7 eV on average."}, "notes": ["Spin–orbit coupling, which is left out, may change this gap.", "Coordinates of k are in the reciprocal axes of the conventional cell.", "The remaining notes are on the crystal's structure and ground state.", "The magnetic orders were compared without spin–orbit coupling, which is strong on Ir, and can change which is lowest.", "r²SCAN can choose the wrong magnetic order, or give one to a crystal that really has none."], "caution": "The crystal's structure or ground state is in some doubt; see the notes after the results.", "structure": {"cell": {"a": 9.658, "c": 13.531}, "sites": [["Sr", "18e", 0.3347, 0, 0.25], ["Ir", "12c", 0, 0, 0.1472], ["O", "18e", 0.8452, 0, 0.25], ["O", "36f", 0.0022, 0.1707, 0.416]], "relaxed_in": "r²SCAN", "starting_structure": "a calculated one from the Alexandria database"}, "values": {"band_gap_eV": 2.24, "gap_type": "direct", "valence_top_at": "Γ", "conduction_bottom_at": "Γ", "least_direct_gap_eV": 2.24, "band_gap_with_spin_orbit_eV": null}, "ground_state": {"method": "r²SCAN", "program": "dft", "energy_above_hull_meV_per_atom": 26, "band_gap_eV": 1.05, "band_gap_with_spin_orbit_eV": 0.76, "magnetic_order": "antiferromagnetic"}, "notes_on_the_results": {"notes": ["The conduction bands are as low at a point near k = (0, 0.26, 0.46), to within 0.01 eV.", "HSE06 with spin–orbit coupling isn't set up here for magnets. The change that the coupling makes in r²SCAN would leave a gap of 1.96 eV, but what it does to this partly filled shell there needn't hold in HSE06.", "The remaining notes are on the crystal's structure and ground state.", "The crystal lies 26 meV per atom above another structure of this formula, one from our own calculations in space group Cm."]}, "run_times": {"this_property": ["HSE06 single point with band energies (28 atoms, 3×3×3 k-mesh, bands at 6 k-points, spin-polarised): 2.6 min on 16 vCPUs (AMD EPYC)."]}}